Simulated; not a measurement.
{"formula": "Mg2AuAlSe4", "space_group": "I-42m", "property": "Mössbauer parameters", "of": {"nucleus": "197Au"}, "method": {"name": "r²SCAN+rVV10", "program": "dft", "known_error": "Those of linear gold(I) were 11 to 38% too small, and those of square-planar gold(III) up to 1.9 mm/s off, most of all where the measured one is near zero."}, "notes": ["Spin–orbit coupling is left out, which can move the gradients at and beside Au. In our tests it moved some heavy elements' by next to nothing, and Bi's in Bi₂Se₃ by over half.", "The line was fitted to shifts from −1.47 to +2.45 mm/s, so one outside that range may be further off.", "The remaining notes are on the crystal's structure and ground state.", "The gap in r²SCAN+rVV10 is typically 20 to 30% too narrow, by our tests."], "values": {"sites": {"Au": {"isomer_shift_mm_per_s": null, "quadrupole_splitting_mm_per_s": 0.83, "Vzz_1e21_V_per_m2": 7.85, "asymmetry": 0, "Vzz_axis": "along c"}}}, "structure": {"cell": {"a": 5.92, "c": 11.374}, "sites": [["Mg", "4d", 0, 0.5, 0.25], ["Au", "2a", 0, 0, 0], ["Al", "2b", 0, 0, 0.5], ["Se", "8i", 0.2324, 0.2324, 0.3783]], "relaxed_in": "r²SCAN+rVV10", "starting_structure": "a calculated one from the Alexandria database"}, "ground_state": {"method": "r²SCAN+rVV10", "program": "dft", "energy_above_hull_meV_per_atom": 74, "magnetic_order": "none"}, "notes_on_the_results": {"notes": ["The parameters are for atoms at rest. Velocities are for the γ ray of 77.3 keV. The splitting has the sign of eQVzz, for the ground level's tabulated quadrupole moment Q of +547 mb (Stone, IAEA, INDC(NDS)-0833, 2021).", "At Au the isomer shift comes out as −2.93 mm/s.", "By Löwdin's projections in the DFT code, Au's d orbitals hold 9.86 electrons, and dxy + dx²−y² − (dxz + dyz)/2 − dz² is +0.01, with z along the axis of Vzz. These counts move charge from anions to cations, so they compare only between sites with like neighbours, and to about 0.03 electron. A positive imbalance makes Vzz more positive, but uneven p orbitals, which aren't counted, often outweigh it.", "The isomer shift is against a source in Pt, from the density at the nucleus by a straight line that is fitted to the measured shifts of 12 sites. It misses those by nearly a fifth of their range, so the shift isn't given as a value."]}, "run_times": {"this_property": ["r²SCAN+rVV10 single point with electric field gradients (8 atoms, 200 k-points): 17 s on 4 vCPUs (Intel Xeon).", "r²SCAN+rVV10 single point (8 atoms, 200 k-points): 22 s on 4 vCPUs (AMD EPYC).", "Together these used 2.6 vCPU-minutes."]}}